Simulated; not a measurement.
{"formula": "La12SnSi5", "space_group": "Immm", "property": "orbital make-up of the electronic states", "method": {"name": "r²SCAN, with Löwdin's projections of the states", "program": "our DFT code", "known_error": "In our tests on 61 crystals, our DFT code and VASP agreed within 0.05 eV on a centre and 1 point on a share nine times in ten, but another choice of orbitals often changes a share by 10 to 60% of itself, and typically moves a centre by 0.1 eV, or by 0.3 for an early metal's d and 0.7 for a metal's p."}, "notes": ["Our DFT code projects the states on free atoms' orbitals, made orthogonal by Löwdin's method, and our own script averages over energy, so counts and shares are approximate.", "A shell's centre is the mean energy of the middle 80% of its filled states, over all its element's atoms, and its marks are the means around their 10% and 90% points. Its count includes its share of the bonds, so a formally empty shell has one too.", "Energies are from the Fermi level, and states are counted down to −12 eV, or −17 for La 5d, Sn 5s, Sn 5p and Si 3p. A shell may have gaps between its marks, so its centre is a mean and needn't be a level. Weight in a distant band can pull a mark far out, and the centre too.", "Densities of states are of both spins, and are converged to about 5%, except beside narrow peaks and in dips. Those at the Fermi level are averaged over about 0.1 eV, so beside a steep edge they take in its tail.", "The rest of the states lies in shells that aren't named, such as most elements' outer s, or in no orbital, as between the atoms. Most metals' empty p shells aren't projected on, so their neighbours' counts and shares take in part of that weight.", "The d shell of La is wide enough to take in part of the neighbours' states, so its weight in the filled states and at the Fermi level can be too high.", "The f shell of La is empty in the free atom, so its count is mixed in from other states, and its weight in the filled states and at the Fermi level depends much on the projection.", "These states are calculated without spin–orbit coupling, which would split Sn 5p."], "caution": "The crystal's structure or ground state is in some doubt; see the notes after the results.", "values": {"filled_shells": {"La 5d": {"electrons_per_atom": 2.2, "centre_eV": -1.45, "lower_mark_eV": -4.5, "upper_mark_eV": -0.3}, "La 4f": {"electrons_per_atom": 0.1, "centre_eV": -1.22, "lower_mark_eV": -3.5, "upper_mark_eV": -0.2}, "Sn 5s": {"electrons_per_atom": 1.4, "centre_eV": -6.99, "lower_mark_eV": -7.1, "upper_mark_eV": -6.2}, "Sn 5p": {"electrons_per_atom": 3.1, "centre_eV": -1.62, "lower_mark_eV": -2.7, "upper_mark_eV": -0.9}, "Si 3p": {"electrons_per_atom": 2.8, "centre_eV": -2.16, "lower_mark_eV": -4.0, "upper_mark_eV": -1.0}}, "states_at_the_fermi_level_per_eV_per_atom": 0.71, "mean_states_per_eV_per_atom_in_ranges_from_the_fermi_level": {"−1.5 to 0 eV": 0.86, "−0.3 to 0 eV": 0.66, "0 to 0.3 eV": 0.91, "0 to 1.5 eV": 1.29}, "shares_at_the_fermi_level_percent": {"La 5d": 81, "La 4f": 7, "Si 3p": 4, "Sn 5p": 1, "the rest": 8}, "states_at_the_fermi_level_per_eV_per_atom_of_its_element": {"La 5d": 0.86, "La 4f": 0.07, "Sn 5s": 0.004, "Sn 5p": 0.1, "Si 3p": 0.095}}, "structure": {"cell": {"a": 9.837, "b": 10.24, "c": 10.957}, "sites": [["La", "8l", 0, 0.1989, 0.2725], ["La", "8m", 0.2914, 0, 0.1816], ["La", "8n", 0.2337, 0.3165, 0], ["Sn", "2a", 0, 0, 0], ["Si", "2c", 0.5, 0.5, 0], ["Si", "4h", 0, 0.382, 0.5], ["Si", "4j", 0.5, 0, 0.3909]], "relaxed_in": "r²SCAN", "starting_structure": "a calculated one from the Alexandria database"}, "ground_state": {"method": "r²SCAN", "program": "our DFT code", "energy_above_hull_meV_per_atom": 21, "magnetic_order": "antiferromagnetic", "kind_of_order_is_decided_in_this_method": false}, "notes_on_the_results": {"notes": ["Within 1.5 eV of the Fermi level the density of states, per eV and atom and averaged over about 0.1 eV, is highest (2.30) at the upper end of that range. Within 1.5 eV of the Fermi level it is lowest (0.56) at −0.80 eV.", "The remaining notes are on the crystal's structure and ground state.", "The magnetic order is undecided, since the lowest states are too close to rank with confidence. Only some starts reach its moments, and DFT often gives such a metal moments that the real one lacks, so this one's may not be real."]}, "run_times": {"this_property": ["Our DFT code, r²SCAN single point with density of states, 2 runs (18 atoms, 5×5×5 k-mesh, 10×10×10 k-mesh for the density of states, spin-polarised): 13 to 14 min each on 16 vCPUs (AMD EPYC)."]}}